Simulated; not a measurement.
{"title": "Infrared bands of the groups that end amorphous InGaZnO₄ with 6.9 OH per nm²", "sort": "a face's ending", "surface": "amorphous InGaZnO₄ with 6.9 OH per nm²", "series": [{"series": "faces that are ended with OH", "what_changes": "the surface", "here": "amorphous InGaZnO₄ with 6.9 OH per nm²"}], "method": {"structures": "The slab was cut from a glass that the learned potential PET-MAD-S 1.6 quenched from the melt, and that r²SCAN+rVV10 relaxed to zero stress. Its lower part is held, and carries three split water molecules. That potential placed the water, and annealed the slab, and r²SCAN+rVV10 then chose among several forms. This is one patch of 1.2 nm² of one glass, whose sites differ from each other and from other patches'. r²SCAN+rVV10 in our DFT code relaxed the slab. The periodic cell is 10.83 by 10.76 Å at 88°, with about 10 Å of vacuum along z. For this record each method relaxed all but the 49 held atoms again, in that same cell, by our quasi-Newton optimiser on VASP's forces, to 0.015 eV/Å unless a doubt says otherwise.", "dft": "Plane-wave PAW DFT in VASP 6.6.1, with a cutoff of 520 eV, the Γ point alone, Gaussian smearing of 0.01 eV, a dipole correction, and no spin unless a note says so. A value is r²SCAN+rVV10's unless it names another method.", "vibrations": "Each method's force constants are from central differences of its forces, at ±0.03 Å, or ±0.015 Å for an H on C, N, O, F or another H. Only the atoms whose positions are listed move: the top's ending groups, and usually the atoms that hold them. The others are held in place, and atoms that a translation of the slab relates share their constants.", "bands": "A band gathers nearby modes with one assignment, and gives their summed intensity and their mean wavenumber, weighted by the intensities of r²SCAN+rVV10's modes. Another method's modes, and those with every moving H replaced by D, are matched by overlap, and left out where that is poor. Modes under 300 cm⁻¹ aren't given, nor the slab's own, nor most that are dark because like groups move out of phase. A band's coupling is the kinetic energy that the held neighbours would have as free masses, as a share of its own. It's stated from 4%, where the band is less sure, and the band is left out from 8%, or from 30% for a ligand's own motion. Some that are given still lie among the slab's own phonons, and would mix with them.", "assignments": "Our code makes the assignments, by each bond's share of the potential energy and the bends' kinetic energies. Shares are rough for bends, and for bonds in a ring or a bridge, so a name with a share under half is unsure too. “On” lists a group's bonded neighbours, and a dash says nothing of a bond's order. Symmetric and antisymmetric compare a bridge's bonds to like atoms, and otherwise the like bonds of the atom that is named first. A group is called hydrogen-bonded if its H points towards a C, N, O or F within 2.2 Å, and weakly so within 2.6 Å. Those limits are 2.3 and 2.9 Å for a heavier chalcogen or halogen, and 1.8 and 2.05 Å for a hydride. A force constant is the Cartesian one between the bond's two atoms, along the bond, and not a valence one.", "intensities": "An intensity is the usual double-harmonic one, per mole of cells, for only the named directions of the field. The normal one is from the slope of the whole cell's dipole, so it includes the slab's screening, and is that for a field in the vacuum. The in-plane one sums both directions, from PBEsol's Born charges by perturbation theory, with no dipole correction. These are rough on so few k-points, and what their sum misses zero by is taken off the slab's own heavy atoms. ", "anharmonicity": "“With anharmonicity” is an estimate for stretches of H, which takes each bond as a Morse oscillator whose exponent is from DFT's forces at ±0.06 Å, with one exponent for all of a carbon's H. It's rough for hydrogen-bonded groups."}, "known_errors": ["Against 27 measured bands of groups on oxides and nitrides, mostly as powders or films, r²SCAN+rVV10's wavenumbers (with anharmonicity for stretches of H, and otherwise harmonic) are a median 1.5% off, or 27 cm⁻¹, with 11 too high. 25 are within 6%, and the worst is 9% off. Of 24 differences of 20 cm⁻¹ or more between like bands, 19 have the right sign, and their median error is 60%. 2 more measured bands couldn't be matched with a calculated one. 1 hadn't finished, and couldn't turn the verdict. That missed our marks, which were a median of 2.5%, nine in ten within 6%, four signs in five, and differences to 50%.", "Intensities weren't checked on surfaces. In 21 measured bands of 8 small gases, r²SCAN+rVV10's are a median 18% off, and lie between 0.7 and 1.6 times the measured ones, which are themselves unsure by 10 to 20%.", "On 10 structures, letting one more shell of atoms move moved the bands above 1200 cm⁻¹ by a median of under 0.1% (at most 0.9%), and moved or split the lower ones by a median 0.7% (at most 7.4%). The former's intensities of over 10 km/mol changed by a median of under 1% (at most 87%).", "On 10 structures, a cutoff of 800 eV with finer grids (or on a metal a finer k-mesh and semicore shells) moved the bands above 1200 cm⁻¹ by a median 0.4% (at most 0.9%), and moved or split the lower ones by a median 0.2% (at most 2.1%). The former's intensities of over 10 km/mol changed by a median 3% (at most 25%).", "Wavenumbers are unscaled, and are for this one structure at rest, with its periodic images moving in phase. Overtones, Fermi resonances, line widths, temperature, other conformers and sites, and coupling to groups that are held are all left out."], "on_this_surface": {"moving_atoms": "Ga₂H₈O₈", "modes_given": "23 of 54", "bands": [{"assignment": "O–H stretch of OH on Ga", "at": "O97", "modes": 1, "harmonic_per_cm": {"r²SCAN+rVV10": 3812, "rev-vdW-DF2": 3673, "PBEsol": 3718}, "with_anharmonicity_per_cm": 3626, "harmonic_with_D_per_cm": 2775, "normal_intensity_km_per_mol": {"r²SCAN+rVV10": 9.5, "rev-vdW-DF2": 3.5, "PBEsol": 14}, "in_plane_intensity_km_per_mol": {"PBEsol": 16}, "bond_Å": {"r²SCAN+rVV10": 0.962, "rev-vdW-DF2": 0.973, "PBEsol": 0.971}, "force_constant_eV_per_Å2": 50.2}, {"assignment": "O–H stretch of OH on two Zn", "at": "O94", "modes": 1, "harmonic_per_cm": {"r²SCAN+rVV10": 3808, "rev-vdW-DF2": 3678, "PBEsol": 3713}, "with_anharmonicity_per_cm": 3620, "harmonic_with_D_per_cm": 2772, "normal_intensity_km_per_mol": {"r²SCAN+rVV10": 15, "rev-vdW-DF2": 15, "PBEsol": 14}, "in_plane_intensity_km_per_mol": {"PBEsol": 1.2}, "bond_Å": {"r²SCAN+rVV10": 0.961, "rev-vdW-DF2": 0.972, "PBEsol": 0.971}, "force_constant_eV_per_Å2": 50.0}, {"assignment": "O–H stretch of OH on Ga and In", "at": "O76 O82", "modes": 2, "harmonic_per_cm": {"r²SCAN+rVV10": 3786, "rev-vdW-DF2": 3655, "PBEsol": 3683}, "range_per_cm": [3771, 3804], "by_field_per_cm": {"normal": 3793, "in_plane": 3781}, "with_anharmonicity_per_cm": 3600, "harmonic_with_D_per_cm": 2757, "normal_intensity_km_per_mol": {"r²SCAN+rVV10": 41, "rev-vdW-DF2": 35, "PBEsol": 40}, "in_plane_intensity_km_per_mol": {"PBEsol": 51}, "bond_Å": {"r²SCAN+rVV10": 0.963, "rev-vdW-DF2": 0.974, "PBEsol": 0.974}, "force_constant_eV_per_Å2": 49.3}, {"assignment": "O–H stretch of OH on two Zn", "at": "O61", "modes": 1, "harmonic_per_cm": {"r²SCAN+rVV10": 3763, "rev-vdW-DF2": 3503, "PBEsol": 3641}, "with_anharmonicity_per_cm": 3574, "harmonic_with_D_per_cm": 2740, "normal_intensity_km_per_mol": {"r²SCAN+rVV10": 13, "rev-vdW-DF2": 19, "PBEsol": 15}, "in_plane_intensity_km_per_mol": {"PBEsol": 89}, "bond_Å": {"r²SCAN+rVV10": 0.965, "rev-vdW-DF2": 0.983, "PBEsol": 0.976}, "force_constant_eV_per_Å2": 48.8}, {"assignment": "O–H stretch of hydrogen-bonded OH on In and Zn", "at": "O100", "modes": 1, "harmonic_per_cm": {"r²SCAN+rVV10": 3684, "rev-vdW-DF2": 3478, "PBEsol": 3444}, "with_anharmonicity_per_cm": 3484, "harmonic_with_D_per_cm": 2683, "normal_intensity_km_per_mol": {"r²SCAN+rVV10": 7.8, "rev-vdW-DF2": 9.1, "PBEsol": 8.4}, "in_plane_intensity_km_per_mol": {"PBEsol": 600}, "bond_Å": {"r²SCAN+rVV10": 0.968, "rev-vdW-DF2": 0.983, "PBEsol": 0.986}, "force_constant_eV_per_Å2": 47.0, "hydrogen_bond": "2.14 Å from H to O"}, {"assignment": "O–H stretch of weakly hydrogen-bonded OH on Ga", "at": "O66", "modes": 1, "harmonic_per_cm": {"r²SCAN+rVV10": 3682, "rev-vdW-DF2": 3665, "PBEsol": 3482}, "with_anharmonicity_per_cm": 3484, "harmonic_with_D_per_cm": 2681, "normal_intensity_km_per_mol": {"r²SCAN+rVV10": 1.0, "rev-vdW-DF2": 5.9, "PBEsol": 0.0}, "in_plane_intensity_km_per_mol": {"PBEsol": 420}, "bond_Å": {"r²SCAN+rVV10": 0.969, "rev-vdW-DF2": 0.973, "PBEsol": 0.985}, "force_constant_eV_per_Å2": 47.0, "hydrogen_bond": "2.22 Å from H to O"}, {"assignment": "O–H stretch of hydrogen-bonded OH on Ga and In", "at": "O103", "modes": 1, "harmonic_per_cm": {"r²SCAN+rVV10": 3367, "rev-vdW-DF2": 3220, "PBEsol": 3112}, "with_anharmonicity_per_cm": 3110, "harmonic_with_D_per_cm": 2456, "normal_intensity_km_per_mol": {"r²SCAN+rVV10": 9.0, "rev-vdW-DF2": 7.7, "PBEsol": 8.0}, "in_plane_intensity_km_per_mol": {"PBEsol": 2200}, "bond_Å": {"r²SCAN+rVV10": 0.983, "rev-vdW-DF2": 0.996, "PBEsol": 1.003}, "force_constant_eV_per_Å2": 40.0, "hydrogen_bond": "1.81 Å from H to O"}, {"assignment": "bend of OH on Ga and In", "at": "O103", "modes": 1, "harmonic_per_cm": {"r²SCAN+rVV10": 1053, "rev-vdW-DF2": 1044, "PBEsol": 1073}, "harmonic_with_D_per_cm": 779, "normal_intensity_km_per_mol": {"r²SCAN+rVV10": 8.2, "rev-vdW-DF2": 4.6, "PBEsol": 5.6}, "in_plane_intensity_km_per_mol": {"PBEsol": 130}}, {"assignment": "bend of OH on Ga", "at": "O66", "modes": 1, "harmonic_per_cm": {"r²SCAN+rVV10": 989, "rev-vdW-DF2": 867, "PBEsol": 1016}, "harmonic_with_D_per_cm": 734, "normal_intensity_km_per_mol": {"r²SCAN+rVV10": 21, "rev-vdW-DF2": 13, "PBEsol": 22}, "in_plane_intensity_km_per_mol": {"PBEsol": 92}}, {"assignment": "bend of OH on Ga and In", "at": "O76", "modes": 1, "harmonic_per_cm": {"r²SCAN+rVV10": 948, "rev-vdW-DF2": 919, "PBEsol": 923}, "harmonic_with_D_per_cm": 714, "normal_intensity_km_per_mol": {"r²SCAN+rVV10": 9.7, "rev-vdW-DF2": 8.6, "PBEsol": 7.9}, "in_plane_intensity_km_per_mol": {"PBEsol": 130}}, {"assignment": "bend of OH on In and Zn", "at": "O100", "modes": 1, "harmonic_per_cm": {"r²SCAN+rVV10": 863, "rev-vdW-DF2": 894, "PBEsol": 898}, "harmonic_with_D_per_cm": 643, "normal_intensity_km_per_mol": {"r²SCAN+rVV10": 2.7, "rev-vdW-DF2": 2.1, "PBEsol": 1.1}, "in_plane_intensity_km_per_mol": {"PBEsol": 85}}, {"assignment": "bend of OH on Ga", "at": "O97", "modes": 1, "harmonic_per_cm": {"r²SCAN+rVV10": 821, "rev-vdW-DF2": 823, "PBEsol": 814}, "normal_intensity_km_per_mol": {"r²SCAN+rVV10": 33, "rev-vdW-DF2": 8.5, "PBEsol": 29}, "in_plane_intensity_km_per_mol": {"PBEsol": 82}}, {"assignment": "bend of OH on Ga and In", "at": "O82 O103", "modes": 2, "harmonic_per_cm": {"r²SCAN+rVV10": 811, "rev-vdW-DF2": 797, "PBEsol": 810}, "range_per_cm": [804, 815], "harmonic_with_D_per_cm": 618, "normal_intensity_km_per_mol": {"r²SCAN+rVV10": 8.4, "rev-vdW-DF2": 12, "PBEsol": 10}, "in_plane_intensity_km_per_mol": {"PBEsol": 250}}, {"assignment": "bend of OH on two Zn", "at": "O61", "modes": 1, "harmonic_per_cm": {"r²SCAN+rVV10": 770, "PBEsol": 763}, "harmonic_with_D_per_cm": 568, "normal_intensity_km_per_mol": {"r²SCAN+rVV10": 2.2, "PBEsol": 1.4}, "in_plane_intensity_km_per_mol": {"PBEsol": 140}}, {"assignment": "bend of OH on two Zn", "at": "O94", "modes": 1, "harmonic_per_cm": {"r²SCAN+rVV10": 717, "rev-vdW-DF2": 713, "PBEsol": 687}, "harmonic_with_D_per_cm": 546, "normal_intensity_km_per_mol": {"r²SCAN+rVV10": 0.8, "rev-vdW-DF2": 0.1, "PBEsol": 19}, "in_plane_intensity_km_per_mol": {"PBEsol": 88}}, {"assignment": "Ga–O stretch of OH on Ga", "at": "O66", "modes": 1, "harmonic_per_cm": {"r²SCAN+rVV10": 682, "rev-vdW-DF2": 640, "PBEsol": 669}, "harmonic_with_D_per_cm": 668, "normal_intensity_km_per_mol": {"r²SCAN+rVV10": 23, "rev-vdW-DF2": 20, "PBEsol": 19}, "in_plane_intensity_km_per_mol": {"PBEsol": 100}, "bond_Å": {"r²SCAN+rVV10": 1.789, "rev-vdW-DF2": 1.807, "PBEsol": 1.785}, "force_constant_eV_per_Å2": 19.8}, {"assignment": "Ga–O stretch of OH on Ga", "at": "O97", "share_percent": 58, "mixed_with": "bend of OH on two Zn (31%)", "modes": 1, "harmonic_per_cm": {"r²SCAN+rVV10": 633, "PBEsol": 634}, "normal_intensity_km_per_mol": {"r²SCAN+rVV10": 8.7, "PBEsol": 0.5}, "in_plane_intensity_km_per_mol": {"PBEsol": 39}, "bond_Å": {"r²SCAN+rVV10": 1.824, "rev-vdW-DF2": 1.84, "PBEsol": 1.829}, "force_constant_eV_per_Å2": 16.5}, {"assignment": "bend of OH on two Zn", "at": "O61", "share_percent": 47, "mixed_with": "Ga–O stretch of OH on Ga (40%)", "modes": 1, "harmonic_per_cm": {"r²SCAN+rVV10": 614}, "normal_intensity_km_per_mol": {"r²SCAN+rVV10": 24}}, {"assignment": "bend of OH on In and Zn", "at": "O100", "share_percent": 68, "mixed_with": "bend of OH on two Zn (24%)", "modes": 1, "harmonic_per_cm": {"r²SCAN+rVV10": 602, "rev-vdW-DF2": 676}, "harmonic_with_D_per_cm": 458, "normal_intensity_km_per_mol": {"r²SCAN+rVV10": 27, "rev-vdW-DF2": 40}}, {"assignment": "torsion of OH on Ga", "at": "O66", "share_percent": 44, "mixed_with": "bend of OH on two Zn (32%)", "modes": 2, "harmonic_per_cm": {"r²SCAN+rVV10": 518}, "range_per_cm": [512, 521], "by_field_per_cm": {"normal": 514, "in_plane": 519}, "normal_intensity_km_per_mol": {"r²SCAN+rVV10": 25}}], "strongest_left_out_for_their_coupling": ["Ga–O stretch of OH on Ga and In", "In–O stretch of OH on Ga and In", "Zn–O stretch of OH on two Zn", "bend of OH on Ga and In", "antisymmetric Zn–O stretch of OH on two Zn", "In–O stretch of OH on In and Zn"], "agreement": "rev-vdW-DF2's wavenumbers lie a mean 2.3% below r²SCAN+rVV10's, and it agrees on the order of 29 of 34 pairs of bands 20 to 200 cm⁻¹ apart. PBEsol's wavenumbers lie a mean 1.9% below r²SCAN+rVV10's, and it agrees on the order of 43 of 43 pairs of bands 20 to 200 cm⁻¹ apart.", "positions_Å": "O61 2.92 8.69 14.49; O66 -3.80 6.14 16.31; O76 3.61 3.18 15.05; Ga81 -2.38 6.41 15.26; O82 0.96 4.30 15.96; Ga83 -3.80 9.19 14.32; O94 -0.85 10.03 16.12; H95 -1.51 9.95 16.82; H96 0.48 4.35 16.79; O97 -4.76 9.07 15.86; H98 -4.85 9.90 16.32; H99 3.40 8.76 15.32; O100 1.73 11.43 15.78; H101 0.96 11.16 16.30; H102 -4.26 6.98 16.42; O103 1.30 6.62 13.59; H104 1.86 7.29 14.04; H105 3.69 3.95 15.63"}, "run_times": ["r²SCAN+rVV10 relaxation in VASP, after a rough warm-up in PBEsol (105 atoms): 2,227 s on 32 vCPUs (Intel Xeon).", "r²SCAN+rVV10 force constants and dipole derivatives by finite differences in VASP, after a rough warm-up in PBEsol, 5 runs (105 atoms): 4,233 to 8,570 s each on 32 vCPUs (AMD EPYC, Intel Xeon).", "rev-vdW-DF2 relaxation in VASP, after a rough warm-up in PBEsol (105 atoms): 7,375 s on 16 vCPUs (AMD EPYC).", "rev-vdW-DF2 force constants and dipole derivatives by finite differences in VASP, after a rough warm-up in PBEsol, 3 runs (105 atoms): 6,450 to 6,750 s each on 16 vCPUs (AMD EPYC).", "PBEsol relaxation in VASP, after a rough warm-up in PBEsol (105 atoms): 1,558 s on 16 vCPUs (Intel Xeon).", "PBEsol force constants and dipole derivatives by finite differences in VASP, after a rough warm-up in PBEsol, 3 runs (105 atoms): 3,066 to 4,379 s each on 16 vCPUs (AMD EPYC, Intel Xeon).", "PBEsol Born charges by perturbation theory in VASP, after a rough warm-up in PBEsol (105 atoms): 7,944 s on 16 vCPUs (AMD EPYC)."]}